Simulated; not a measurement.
{"series": "Crystals of Cu with 1 ligand bound by 2 C, 1 ligand bound by 2 N", "what_changes": "the ligands, or the crystal's form", "about": "These values are gathered from the members' own records, and the series may have further members that aren't given here. A pair of members is compared in the methods that have both. The methods disagree on it if two put it in opposite orders, each by more than any stated margin, and it's otherwise too close to tell if one is within that margin. Signs are counted likewise. A percentage is null where the mean size is within the margin. Agreement between methods doesn't show that they're right.", "quantities": [{"quantity": "the static energy of sublimation, in kJ/mol", "methods_and_checks": ["Plane-wave PAW DFT in VASP 6.6.1, at 520 eV, without spin–orbit coupling. rev-vdW-DF2 relaxed the crystal, with its cell and in its starting symmetry unless a mode at Γ proved clearly unstable, and the free molecule. r²SCAN-D4, r²SCAN+rVV10 and, in all but the dearest crystals, PBE0-D4 are single points on those structures. The compound is taken to stay this crystal and to evaporate whole: melting, other crystal forms, the loss of a ligand and decomposition weren't calculated, so a value doesn't show that it can be sublimed. In a check against measurements, rev-vdW-DF2 met our marks for enthalpies and temperatures, but missed our mark for changes between like compounds. They're mostly halides, carbonyls, cyclopentadienyls and β-diketonates, with no amide or alkoxide. Some vibrations, single points and gases' shapes were redone after its first scores. On 69 measured crystals the enthalpy's mean error was 13% in rev-vdW-DF2, 13% in r²SCAN-D4, 19% in r²SCAN+rVV10 and 11% in PBE0-D4, with biases of +8%, +3%, +17% and +3%. Part of that is the measurements', as two of one compound differ by 13% on average, in the 39 that have several. In rev-vdW-DF2 the change between 92 like pairs was off by 14 kJ/mol (81% of its mean size), with the right sign in 40 of the 53 changes of 10 kJ/mol or more. On 29, the kelvins at which a measured pressure is reached were off by 8%, 12%, 8% and 12%, in that order of methods, and the pressures by a mean 1.0, 1.6, 1.0 and 1.7 powers of ten. For the 16 metal-organics, hypothetical packings included, log10 of the calculated pressure over the measured one averaged +1.2, +1.9, +0.1 and +2.4, and 9 M(acac)3's entropies of sublimation were 12 to 20% too high, which r²SCAN+rVV10's high enthalpies offset. Hypothetical packings were off by 24% in 25 enthalpies and 15% in 6 temperatures, in rev-vdW-DF2. The worst temperature, ZrBr4's, was off by -44%."], "members": [{"member": "Cu(C7H11N2)(C6H12) (C7H11N2 is CC([NH-])=CC1=NCCC1; C6H12 is C=CC(C)(C)C) in P2_12_12_1, COD 4332881", "rev-vdW-DF2": 113.2, "r²SCAN-D4": 105.4, "r²SCAN+rVV10": 117.7, "PBE0-D4": 101.8}, {"member": "Cu(C7H11N2)(C5H12Si) (C7H11N2 is CC([NH-])=CC1=NCCC1; C5H12Si is C=C[Si](C)(C)C) in P2_1/c, COD 4332880", "rev-vdW-DF2": 114.5, "r²SCAN-D4": 105.4, "r²SCAN+rVV10": 116.0, "PBE0-D4": 105.1}, {"member": "Cu(C13H25N2)(C8H18Si2) (C13H25N2 is CC(=CC(C)=NCC(C)C)[N-]CC(C)C; C8H18Si2 is C[Si](C)(C)C#C[Si](C)(C)C) in P-1, COD 4075259", "note": "Free Cu(C13H25N2)(C8H18Si2) has 1 mode under 15 cm⁻¹ in size. Unless it's only a group's turning, such a mode swings too far in the harmonic model, and each may overstate the pressure two to four times.", "rev-vdW-DF2": 145.3, "r²SCAN-D4": 128.5, "r²SCAN+rVV10": 146.0, "PBE0-D4": 124.3}], "agreement": {"margin": 2.0, "all methods": {"on_each_member's_sign": {"agree": 3, "disagree": 0}, "on_each_pair's_order": {"agree": 2, "disagree": 0, "too_close_to_tell": 1}}, "r²SCAN-D4 against rev-vdW-DF2": {"on_each_member's_sign": {"agree": 3, "disagree": 0}, "on_each_pair's_order": {"agree": 2, "disagree": 0, "too_close_to_tell": 1}, "mean_difference": -11.2, "mean_absolute_difference_as_percent_of_the_mean_size": 9.0, "mean_absolute_difference_in_changes_between_members_as_percent_of_their_mean_size": 28.0}, "r²SCAN+rVV10 against rev-vdW-DF2": {"on_each_member's_sign": {"agree": 3, "disagree": 0}, "on_each_pair's_order": {"agree": 2, "disagree": 0, "too_close_to_tell": 1}, "mean_difference": 2.23, "mean_absolute_difference_as_percent_of_the_mean_size": 1.8, "mean_absolute_difference_in_changes_between_members_as_percent_of_their_mean_size": 11.8}, "PBE0-D4 against rev-vdW-DF2": {"on_each_member's_sign": {"agree": 3, "disagree": 0}, "on_each_pair's_order": {"agree": 2, "disagree": 0, "too_close_to_tell": 1}, "mean_difference": -13.9, "mean_absolute_difference_as_percent_of_the_mean_size": 11.2, "mean_absolute_difference_in_changes_between_members_as_percent_of_their_mean_size": 36.1}}}, {"quantity": "the temperature at which the crystal's vapour pressure is 133 Pa, in K", "methods_and_checks": ["Plane-wave PAW DFT in VASP 6.6.1, at 520 eV, without spin–orbit coupling. rev-vdW-DF2 relaxed the crystal, with its cell and in its starting symmetry unless a mode at Γ proved clearly unstable, and the free molecule. r²SCAN-D4, r²SCAN+rVV10 and, in all but the dearest crystals, PBE0-D4 are single points on those structures. The compound is taken to stay this crystal and to evaporate whole: melting, other crystal forms, the loss of a ligand and decomposition weren't calculated, so a value doesn't show that it can be sublimed. Every method shares rev-vdW-DF2's harmonic vibrations. The crystal has no thermal expansion or disorder, which overstates the entropy of sublimation and the pressure. The gas is ideal, with one conformer and any mirror image. Above its melting point the real pressure is the liquid's, which is lower. In a check against measurements, rev-vdW-DF2 met our marks for enthalpies and temperatures, but missed our mark for changes between like compounds. They're mostly halides, carbonyls, cyclopentadienyls and β-diketonates, with no amide or alkoxide. Some vibrations, single points and gases' shapes were redone after its first scores. On 69 measured crystals the enthalpy's mean error was 13% in rev-vdW-DF2, 13% in r²SCAN-D4, 19% in r²SCAN+rVV10 and 11% in PBE0-D4, with biases of +8%, +3%, +17% and +3%. Part of that is the measurements', as two of one compound differ by 13% on average, in the 39 that have several. In rev-vdW-DF2 the change between 92 like pairs was off by 14 kJ/mol (81% of its mean size), with the right sign in 40 of the 53 changes of 10 kJ/mol or more. On 29, the kelvins at which a measured pressure is reached were off by 8%, 12%, 8% and 12%, in that order of methods, and the pressures by a mean 1.0, 1.6, 1.0 and 1.7 powers of ten. For the 16 metal-organics, hypothetical packings included, log10 of the calculated pressure over the measured one averaged +1.2, +1.9, +0.1 and +2.4, and 9 M(acac)3's entropies of sublimation were 12 to 20% too high, which r²SCAN+rVV10's high enthalpies offset. Hypothetical packings were off by 24% in 25 enthalpies and 15% in 6 temperatures, in rev-vdW-DF2. The worst temperature, ZrBr4's, was off by -44%."], "members": [{"member": "Cu(C7H11N2)(C6H12) (C7H11N2 is CC([NH-])=CC1=NCCC1; C6H12 is C=CC(C)(C)C) in P2_12_12_1, COD 4332881", "rev-vdW-DF2": 387.0, "r²SCAN-D4": 359.0, "r²SCAN+rVV10": 403.0, "PBE0-D4": 346.0}, {"member": "Cu(C7H11N2)(C5H12Si) (C7H11N2 is CC([NH-])=CC1=NCCC1; C5H12Si is C=C[Si](C)(C)C) in P2_1/c, COD 4332880", "rev-vdW-DF2": 375.0, "r²SCAN-D4": 344.0, "r²SCAN+rVV10": 380.0, "PBE0-D4": 343.0}, {"member": "Cu(C13H25N2)(C8H18Si2) (C13H25N2 is CC(=CC(C)=NCC(C)C)[N-]CC(C)C; C8H18Si2 is C[Si](C)(C)C#C[Si](C)(C)C) in P-1, COD 4075259", "note": "Free Cu(C13H25N2)(C8H18Si2) has 1 mode under 15 cm⁻¹ in size. Unless it's only a group's turning, such a mode swings too far in the harmonic model, and each may overstate the pressure two to four times.", "rev-vdW-DF2": 435.0, "r²SCAN-D4": 383.0, "r²SCAN+rVV10": 437.0, "PBE0-D4": 370.0}], "agreement": {"margin": 5.0, "all methods": {"on_each_member's_sign": {"agree": 3, "disagree": 0}, "on_each_pair's_order": {"agree": 2, "disagree": 0, "too_close_to_tell": 1}}, "r²SCAN-D4 against rev-vdW-DF2": {"on_each_member's_sign": {"agree": 3, "disagree": 0}, "on_each_pair's_order": {"agree": 3, "disagree": 0}, "mean_difference": -37.0, "mean_absolute_difference_as_percent_of_the_mean_size": 9.3, "mean_absolute_difference_in_changes_between_members_as_percent_of_their_mean_size": 40.0}, "r²SCAN+rVV10 against rev-vdW-DF2": {"on_each_member's_sign": {"agree": 3, "disagree": 0}, "on_each_pair's_order": {"agree": 3, "disagree": 0}, "mean_difference": 7.67, "mean_absolute_difference_as_percent_of_the_mean_size": 1.9, "mean_absolute_difference_in_changes_between_members_as_percent_of_their_mean_size": 23.3}, "PBE0-D4 against rev-vdW-DF2": {"on_each_member's_sign": {"agree": 3, "disagree": 0}, "on_each_pair's_order": {"agree": 2, "disagree": 0, "too_close_to_tell": 1}, "mean_difference": -46.0, "mean_absolute_difference_as_percent_of_the_mean_size": 11.5, "mean_absolute_difference_in_changes_between_members_as_percent_of_their_mean_size": 55.0}}}]}